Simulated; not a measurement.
{"formula": "Cs2PtH4", "space_group": "P4_2/mnm", "property": "Seebeck coefficient against doping and temperature", "of": {"carriers": "electrons"}, "method": {"name": "Boltzmann equation at a constant relaxation time, on r²SCAN's bands with spin–orbit coupling", "program": "The DFT code and BoltzTraP2 26.3.1", "known_error": "In our only tests with gaps over 1 eV in r²SCAN, on three oxides and TiCoSb, whose gaps reach 2.2 eV, it fell short of all 14 measured coefficients, typically by a third. Our checks add no k-points between the lines that a note describes, so a value can occasionally be off by several times what they show, above all where many bands cross near an edge, as in a supercell."}, "notes": ["Each mass is that of one parabolic band with as many electrons and the same conductivity or Seebeck coefficient.", "The values without an axis are for grains of all orientations side by side.", "While one sign of carrier conducts, the coefficient depends on how the relaxation time changes with energy, and not on its length. The second set of values has scattering in proportion to the density of states, which in doped crystals missed measurements by more, nearly always falling short, and sometimes had the wrong sign.", "Doping only moves the Fermi level in the static crystal's bands, which is crude at 10²¹ per cm³. Phonon drag and polarons are left out, and whether the crystal can be so doped or so heated isn't calculated.", "The remaining notes are on the crystal's structure and ground state.", "The gap in r²SCAN is typically 20 to 30% too narrow, by our tests.", "With spin–orbit coupling a gap in r²SCAN is usually too narrow, so it needn't be nearer the real one than the gap without."], "caution": "Some of these results are doubtful; see the notes after them.", "values": {"net_doping_per_cm3": [1e+18, 1e+19, 1e+20, 1e+21], "seebeck_coefficient_microvolt_per_K": {"300 K": [-689, -491, -296, -119], "600 K": [-764, -566, -368, -174], "900 K": [-799, -601, -403, -206]}, "seebeck_coefficient_with_scattering_by_density_of_states_microvolt_per_K": {"300 K": [-625, -427, -236, -88], "600 K": [-734, -535, -339, -161], "900 K": [-790, -592, -394, -206]}, "seebeck_coefficient_by_axis_microvolt_per_K": {"a": {"300 K": [-686, -488, -292, -109], "600 K": [-752, -554, -356, -160], "900 K": [-787, -589, -391, -194]}, "c": {"300 K": [-704, -506, -314, -157], "600 K": [-801, -603, -406, -212], "900 K": [-828, -630, -432, -231]}}, "conductivity_over_relaxation_time_1e18_per_ohm_m_s": {"300 K": [0.015, 0.15, 1.5, 13], "600 K": [0.012, 0.12, 1.2, 11], "900 K": [0.01, 0.1, 1.0, 9.5]}, "conductivity_over_relaxation_time_by_axis_1e18_per_ohm_m_s": {"a": {"300 K": [0.018, 0.18, 1.8, 15], "600 K": [0.013, 0.13, 1.3, 12], "900 K": [0.011, 0.11, 1.1, 9.7]}, "c": {"300 K": [0.0087, 0.087, 0.85, 8.1], "600 K": [0.0088, 0.088, 0.88, 8.9], "900 K": [0.0089, 0.089, 0.89, 8.9]}}, "fermi_level_above_the_conduction_band_bottom_eV": {"300 K": [-0.14, -0.08, -0.02, 0.06], "600 K": [-0.34, -0.23, -0.1, 0.03], "900 K": [-0.56, -0.38, -0.2, -0.01]}, "conductivity_mass_in_electron_masses": {"300 K": [1.9, 1.9, 1.9, 2.2], "600 K": [2.4, 2.4, 2.4, 2.6], "900 K": [2.8, 2.8, 2.8, 3.0]}, "seebeck_mass_in_electron_masses": {"300 K": [4.6, 4.6, 4.6, 4.5], "600 K": [4.1, 4.1, 4.1, 3.8], "900 K": [3.6, 3.6, 3.5, 3.4]}, "highest_power_factor_over_relaxation_time_1e10_W_per_m_K2_s": {"300 K": 20, "600 K": 33, "900 K": 40}, "doping_at_that_power_factor_per_cm3": {"300 K": 6e+20, "600 K": 9e+20, "900 K": 1e+21}, "seebeck_coefficient_at_that_power_factor_microvolt_per_K": {"300 K": -160, "600 K": -181, "900 K": -206}, "gap_of_these_bands_eV": 3.28}, "structure": {"cell": {"a": 6.195, "c": 8.779}, "sites": [["Cs", "4d", 0, 0.5, 0.25], ["Pt", "2a", 0, 0, 0], ["H", "4e", 0, 0, 0.1878], ["H", "4f", 0.1883, 0.1883, 0]], "relaxed_in": "r²SCAN", "starting_structure": "a calculated one from the Materials Project"}, "ground_state": {"method": "r²SCAN", "program": "dft", "energy_above_hull_meV_per_atom": 0, "magnetic_order": "none"}, "notes_on_the_results": {"notes": ["The bands have a gap of 3.28 eV, against a gap of 3.61 eV without spin–orbit coupling.", "Within 0.3 eV of their bottom, the conduction bands have minima at a point near k = (0.3, 0.3, 0) (4 valleys), at Γ (one valley, 0.08 eV higher) and at M (one valley, shared by 2 bands, 0.30 eV higher). Here k is in the reciprocal axes of the conventional cell. Valleys with a barrier of under 15 meV between them count as one. Where two bands cross, the interpolation can make the crossing look like a valley.", "The sums count the calculated bands' states within 1.2 eV of the band edges, with BoltzTraP2's limit on the Fermi function's argument (fd._FD_XMAX) set to 60. For the second set, our script finds the mean squared velocity at each energy in bins of 0.005 meV, on up to eight randomly shifted k-meshes.", "BoltzTraP2 interpolated the bands from 318 k-points that symmetry leaves distinct, and misses further points near the edges by about 1 meV. The crystal's lattice planes lie up to 8.8 Å apart, so each k-point near a band edge was put on a line of 12 across the zone, at right angles to those planes. As a check, the sums were repeated with lines of half as many, and with a Fourier series that is smoother from one line to the next, each time with other random shifts. That changes the given tables of Seebeck coefficients and conductivities by 4% or less, with a coefficient's size taken as at least 86 μV/K and at most 500.", "The highest power factor is sought among the dopings of 10¹⁷ to 10²¹ per cm³ that give the coefficient the carriers' own sign, and leave the Fermi level within 0.5 eV of the gap. At 900 K it is still rising at one of those limits."]}, "run_times": {"this_property": ["r²SCAN+SOC single point with band energies, 3 runs (14 atoms, 36 k-points): from 10 s (bands at 20 k-points) to 35 s (bands at 104 k-points) on 16 vCPUs (AMD EPYC), summing to 59 s.", "r²SCAN+SOC single point with band energies (14 atoms, 36 k-points, bands at 197 k-points): 3.2 min on 16 vCPUs (Intel Xeon).", "BoltzTraP2, band interpolation and Boltzmann transport, 3 runs (14 atoms, 13 bands): from 13 s to 15 s (both of those: 318 irreducible k-points) on 4 vCPUs (AMD EPYC), summing to 42 s.", "BoltzTraP2, band interpolation and search for valleys (14 atoms, 13 bands, 127 irreducible k-points): 2 s on 4 vCPUs (AMD EPYC).", "Together these used 70 vCPU-minutes."]}}